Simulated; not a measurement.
{"formula": "Ni6GaSn", "space_group": "P-6m2", "property": "electric field gradients and quadrupole couplings", "method": {"name": "r²SCAN", "program": "our DFT code", "known_error": "In our tests on 74 crystals, none a known magnet or with a U, 83 quadrupole couplings lay typically 10% from the measured ones, but small ones can be far off, and in four salts with nearly degenerate d orbitals Fe's Mössbauer splittings were mostly 1.6 to 3 times too large."}, "notes": ["The gradients are for atoms at rest. Vzz is the tensor's principal value of largest size. A coupling is the size of eQVzz/h, for the isotope's tabulated quadrupole moment Q (Stone, IAEA, INDC(NDS)-0833, 2021). A site's number counts its element's sites in the structure's order.", "Spin–orbit coupling is left out, which can move the gradients at and beside Sn. In our tests it moved some heavy elements' by next to nothing, and Bi's in Bi₂Se₃ by over half."], "caution": "Some of these results are doubtful; see the notes after them.", "structure": {"cell": {"a": 5.156, "c": 4.118}, "sites": [["Ni", "3j", 0.5081, 0.4919, 0], ["Ni", "3k", 0.8314, 0.1686, 0.5], ["Ga", "1a", 0, 0, 0], ["Sn", "1d", "1/3", "2/3", 0.5]], "relaxed_in": "r²SCAN", "starting_structure": "a calculated one from the Open Quantum Materials Database"}, "values": {"sites": {"Ni1": {"Vzz_1e21_V_per_m2": -1.43, "asymmetry": 0.38, "isotope": "61Ni", "quadrupole_coupling_size_MHz": 5.59, "highest_NQR_line_MHz": 2.86}, "Ni2": {"Vzz_1e21_V_per_m2": -2.03, "asymmetry": 0.41, "isotope": "61Ni", "quadrupole_coupling_size_MHz": 7.94, "highest_NQR_line_MHz": 4.08}, "Ga": {"Vzz_1e21_V_per_m2": -1.2, "asymmetry": 0.23, "Vzz_axis": "along c", "isotope": "69Ga", "quadrupole_coupling_size_MHz": 4.96, "highest_NQR_line_MHz": 2.5}, "Sn": {"Vzz_1e21_V_per_m2": -1.1, "asymmetry": 0.42}}}, "ground_state": {"method": "r²SCAN", "program": "our DFT code", "energy_above_hull_meV_per_atom": 30, "magnetic_order": "antiferromagnetic"}, "notes_on_the_results": {"notes": ["By Löwdin's projections, Ga's p orbital along the axis of Vzz holds 0.93 electrons, and the two across it 0.89 each on average. These counts move charge from anions to cations, so they compare only between sites with like neighbours, and to about 0.03 electron. In our tests an imbalance of under 0.2 electron followed the gradient poorly.", "The gradient at Ni1 and Ni2 is less sure than the known error says. In our repeats of gradients over 0.3 × 10²¹ V/m² that passed our other checks, our DFT code's and VASP's sizes differed by over a quarter at 17 of 48 sites of Ni and 12 of 44 of Ir, against 4% of all others.", "At Ni1, Ni2 and Sn, a coarser mesh of k-points may change the gradient by up to a quarter, or by 0.04 × 10²¹ V/m² where it is small.", "The gradients are those of the magnetic state, whose order, uneven filling of the orbitals or slight distortion can give a site a gradient or an asymmetry that the structure's symmetry forbids. Where it makes a site's atoms differ, the largest is given. Vzz runs from −1.43 to −1.20 at Ni1 and from −2.03 to −1.68 at Ni2. An NQR line leaves out the hyperfine field of that order, which would split it.", "The remaining notes are on the crystal's structure and ground state.", "Another structure of this formula, one built by analogy with a form of Ni₆GaSi, in space group P4/mmm, lies 21 meV per atom below the crystal.", "Only some starts reach its moments, and DFT often gives such a metal moments that the real one lacks, so this one's may not be real."]}, "run_times": {"this_property": ["Our DFT code, r²SCAN single point with electric field gradients, 2 runs (16 atoms, spin-polarised): 68 s (448 k-points) and 2.1 min (990 k-points) on 16 vCPUs (AMD EPYC).", "Our DFT code, r²SCAN single point (16 atoms, 600 k-points, spin-polarised): 2.5 min on 16 vCPUs (AMD EPYC).", "Together these used 92 vCPU-minutes."]}}